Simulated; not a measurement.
{"material": "amorphous SiO₂/largely crystalline HfO₂ with an oxide layer of 75% Ta and 25% Sn", "family": "dipole layers between amorphous silica and largely crystalline hafnia", "design": {"dopant": "Ta", "codopant": "Sn", "share": 25}, "added_cations_1e14_per_cm2": {"Sn": 1.81, "Ta": 5.44}, "method": "Learned potentials made this structure. NEP89 quenched the two films, and PET-MAD relaxed them, and then, with every mass set to 25 u, melted the middle of the stack at 5000 K, held it at 3200 K for 4.5 ps, cooled it to 1400 K in 9 ps and then to 100 K, and relaxed it. r²SCAN at 500 eV (PAW, Γ point, dipole correction) then relaxed it for up to 12 steps, towards 0.12 eV/Å. Atoms tagged 0 stayed where the potentials put them, and those tagged 2 moved as one body. The undoped stacks' and crystalline oxides' values were calculated beforehand in the DFT code, with the same PAW files. A threshold shift is the vacuum step of a blank, which is the same stack with a layer of HfO₂, less this stack's.", "check_against_measurements": "This method missed its check: for six elements, differences between mean shifts were 0.32 V off, where 0.25 was allowed and predicting no change gives 0.44. That supports a large change's direction, and not its size. The other quantities are unchecked. No measured shift was compared for Sn.", "limits": "There is no silicon channel, gate metal or fixed charge, and the layer was put at the interface by hand. The potentials have no explicit long-range electrostatics. PET-MAD's energies favour large dipoles more than r²SCAN's do, so it probably exaggerates differences between layers. The slab's free faces can set its gap. The melt's height is fixed by an assumed volume for each oxide, which the added thickness mostly repeats.", "note": "This is one small glass. Its step scatters from glass to glass by 0.6 to 1.2 V, depending on the layer, so only the mean of many is a prediction. A state's shares are as the DFT code divides it among the atoms, and another division would give other shares.", "zero_of_the_shifts": "The blank only adds HfO₂ to HfO₂, which should shift nothing, yet its vacuum step lies 0.26 ± 0.05 V from that of the stack with no layer, for an unknown cause. So the zero of these shifts is unsure by about that much, and those from the blank were mostly more negative than the measured ones. This layer's mean shift is negative from the blank and positive from the stack with no layer, so the calculation doesn't show which way it moves a threshold.", "threshold_shift_of_all_cells_V": {"mean": -0.155, "standard_error": 0.073, "cells": 118, "mean_from_the_stack_with_no_layer": 0.145}, "r2SCAN": {"vacuum_step_hafnia_less_silica_eV": -1.366, "slab_gap_eV": 2.999, "highest_filled_state_shares": {"O": 0.94, "Si": 0.0, "Hf": 0.06, "Ta": 0.0, "Sn": 0.0}, "lowest_empty_state_shares": {"O": 0.49, "Si": 0.01, "Hf": 0.03, "Ta": 0.27, "Sn": 0.21}, "threshold_shift_V": 0.001, "largest_force_left_eV_per_angstrom": 0.09, "dopants": {"Sn": {"effective_coordination_number": 4.5, "oxygen_bond_angstrom": 1.998, "share_of_its_oxygens_on_Si": 0.33, "share_of_its_oxygens_on_Hf": 0.33}, "Ta": {"effective_coordination_number": 4.85, "oxygen_bond_angstrom": 1.932, "share_of_its_oxygens_on_Si": 0.22, "share_of_its_oxygens_on_Hf": 0.48}}, "Si_O_Si_bridges": 42, "oxygens_on_one_Si": 12, "O_O_bonds": 0}, "structure_from_the_learned_potentials": {"cell_angstrom": [10.5, 10.5, 30.0], "elements": "O O O O O Si Si O Si Si Si Si O O O O O O Si O O O Si O Si Si O Si Si O O O O O O Si O O O O Si O O O O Si Si Si O O O Si Si Si O O O O O O O Si O O O Si O O Si Si O O Hf O O O Hf Hf O O O O Hf O O Hf O O Hf O Hf O O O Hf O O O O O Hf Hf O O O O O O O Hf O O O O O O O Hf Hf Hf Hf O O O O O Hf O O Hf Hf O O Hf Hf O O Hf Hf O Hf Hf O O Ta O O Ta Sn Sn O O O O O O Ta Ta O Ta O O O Ta O O O O O O O", "tags": "000111011101001011000011101100111010001100010100101011000010011110001111122112112121112111222211122221122222211211121122211122222212112112111221111111111111111111111111111", "positions_angstrom": [[0.65, 7.372, 8.788], [7.923, 1.244, 9.017], [8.606, 9.774, 6.004], [3.506, 2.609, 13.115], [3.506, 9.447, 9.503], [6.564, 6.576, 10.047], [7.054, 9.508, 6.446], [5.721, 5.216, 10.348], [8.408, 2.757, 9.35], [9.352, 8.141, 15.28], [3.577, 5.791, 7.379], [3.972, 7.393, 12.473], [9.646, 9.429, 8.311], [1.666, 3.479, 5.452], [7.556, 6.632, 11.33], [0.365, 2.667, 7.55], [8.196, 7.153, 14.692], [3.313, 6.429, 11.317], [6.63, 6.561, 7.182], [2.725, 1.775, 7.073], [2.504, 6.864, 6.779], [7.392, 6.573, 8.626], [3.626, 2.479, 11.492], [3.02, 1.019, 11.053], [6.235, 3.967, 11.31], [6.426, 0.661, 8.754], [5.723, 0.114, 10.144], [9.816, 2.515, 11.805], [10.016, 9.482, 6.743], [9.395, 3.806, 5.679], [9.824, 2.53, 10.16], [1.19, 5.06, 13.449], [2.937, 7.559, 13.722], [0.58, 0.2, 6.56], [9.597, 4.09, 12.236], [1.262, 1.297, 7.563], [8.175, 3.65, 7.992], [7.003, 2.709, 5.752], [7.531, 3.424, 10.519], [2.859, 3.743, 10.812], [0.353, 3.848, 6.403], [1.536, 0.612, 8.992], [5.041, 6.431, 7.47], [4.302, 8.904, 11.879], [3.737, 4.37, 6.633], [8.728, 7.648, 11.756], [5.783, 1.675, 6.062], [3.136, 2.977, 6.068], [6.532, 4.363, 12.84], [4.432, 2.27, 5.335], [8.129, 8.984, 12.466], [7.929, 3.869, 6.405], [2.554, 5.303, 10.409], [2.321, 10.36, 10.13], [6.676, 9.743, 8.019], [6.801, 7.912, 6.277], [5.627, 1.62, 7.696], [6.175, 0.134, 5.62], [5.356, 6.787, 12.997], [0.434, 5.36, 7.02], [0.163, 8.031, 6.326], [10.489, 8.668, 9.5], [1.085, 9.35, 10.543], [5.19, 2.71, 11.161], [9.95, 3.286, 17.174], [0.928, 6.899, 7.233], [2.892, 5.455, 8.81], [7.207, 5.324, 6.295], [4.861, 9.228, 10.375], [0.147, 5.348, 12.219], [0.966, 5.439, 10.81], [9.858, 6.743, 12.492], [10.261, 2.493, 19.162], [1.5, 0.078, 22.652], [10.244, 8.183, 24.662], [8.794, 8.718, 19.432], [7.039, 7.65, 18.97], [3.247, 1.494, 23.136], [8.812, 1.317, 12.355], [10.248, 0.86, 20.886], [6.749, 0.124, 24.607], [3.62, 9.106, 15.792], [10.245, 6.743, 23.139], [6.381, 9.741, 14.362], [5.04, 1.655, 19.188], [8.492, 5.216, 20.593], [4.996, 7.857, 22.849], [8.738, 6.298, 18.684], [1.618, 10.492, 20.524], [6.469, 9.306, 20.117], [4.997, 9.33, 24.237], [8.508, 5.329, 22.653], [3.246, 0.125, 24.609], [8.493, 7.855, 22.851], [6.57, 5.872, 14.247], [3.48, 9.466, 19.901], [10.186, 5.781, 16.715], [6.743, 8.183, 24.665], [4.996, 2.608, 22.845], [6.748, 5.373, 24.608], [4.997, 4.08, 24.236], [1.431, 5.13, 20.574], [0.456, 7.853, 14.924], [10.249, 5.374, 24.612], [3.247, 5.375, 24.61], [3.247, 8.185, 24.663], [8.508, 0.077, 22.653], [1.499, 5.327, 22.653], [10.249, 0.123, 24.61], [10.328, 7.656, 18.414], [10.321, 3.755, 20.692], [8.497, 2.606, 22.85], [5.383, 6.795, 15.656], [2.885, 6.7, 20.915], [3.03, 3.902, 20.729], [1.496, 7.856, 22.852], [6.906, 3.914, 20.816], [2.824, 7.676, 19.219], [3.245, 6.745, 23.138], [6.744, 6.744, 23.139], [1.497, 9.33, 24.238], [7.052, 6.696, 20.721], [8.501, 1.278, 19.109], [4.539, 7.002, 18.36], [5.001, 0.081, 22.652], [10.249, 2.933, 24.66], [8.497, 9.329, 24.238], [6.745, 2.934, 24.662], [1.5, 2.606, 22.849], [1.499, 4.079, 24.237], [8.383, 10.346, 20.518], [3.249, 2.934, 24.662], [1.347, 6.236, 18.821], [3.218, 2.732, 19.273], [6.746, 1.496, 23.137], [10.219, 6.382, 21.024], [5.284, 1.11, 16.085], [8.5, 4.079, 24.237], [4.995, 0.115, 20.556], [6.809, 1.168, 21.025], [6.886, 2.584, 19.456], [10.248, 1.492, 23.136], [4.998, 5.33, 22.651], [5.293, 4.27, 15.4], [6.35, 2.707, 15.663], [7.403, 1.678, 14.511], [4.058, 4.062, 17.902], [2.243, 7.719, 15.513], [1.302, 4.595, 16.888], [1.783, 3.211, 13.769], [6.304, 8.998, 17.357], [6.662, 5.571, 17.725], [0.724, 2.111, 12.524], [6.996, 2.85, 17.358], [8.525, 3.861, 18.99], [9.28, 8.338, 16.871], [8.607, 4.716, 17.194], [5.391, 9.714, 15.938], [9.205, 9.746, 14.731], [8.025, 0.039, 13.567], [5.648, 7.896, 9.952], [3.246, 1.236, 21.024], [1.682, 8.182, 17.323], [4.875, 5.607, 17.064], [0.974, 8.798, 19.737], [1.466, 3.772, 18.683], [1.886, 3.14, 15.695], [7.813, 4.41, 15.491], [1.553, 1.349, 19.039], [9.281, 8.211, 10.394], [2.728, 5.96, 16.196]]}, "structure_after_r2SCAN": {"cell_angstrom": [10.5, 10.5, 30.0], "elements": "O O O O O Si Si O Si Si Si Si O O O O O O Si O O O Si O Si Si O Si Si O O O O O O Si O O O O Si O O O O Si Si Si O O O Si Si Si O O O O O O O Si O O O Si O O Si Si O O Hf O O O Hf Hf O O O O Hf O O Hf O O Hf O Hf O O O Hf O O O O O Hf Hf O O O O O O O Hf O O O O O O O Hf Hf Hf Hf O O O O O Hf O O Hf Hf O O Hf Hf O O Hf Hf O Hf Hf O O Ta O O Ta Sn Sn O O O O O O Ta Ta O Ta O O O Ta O O O O O O O", "tags": "000111011101001011000011101100111010001100010100101011000010011110001111122112112121112111222211122221122222211211121122211122222212112112111221111111111111111111111111111", "positions_angstrom": [[0.65, 7.372, 8.788], [7.923, 1.244, 9.017], [8.606, 9.774, 6.004], [3.441, 2.619, 13.111], [3.492, 9.481, 9.429], [6.515, 6.578, 10.022], [7.054, 9.508, 6.446], [5.661, 5.22, 10.283], [8.375, 2.768, 9.353], [9.152, 8.23, 15.169], [3.577, 5.791, 7.379], [3.811, 7.438, 12.383], [9.646, 9.429, 8.311], [1.666, 3.479, 5.452], [7.485, 6.628, 11.322], [0.365, 2.667, 7.55], [8.013, 7.236, 14.562], [3.182, 6.461, 11.241], [6.63, 6.561, 7.182], [2.725, 1.775, 7.073], [2.504, 6.864, 6.779], [7.392, 6.573, 8.626], [3.547, 2.482, 11.481], [2.967, 1.009, 11.068], [6.139, 3.968, 11.253], [6.426, 0.661, 8.754], [5.712, 0.112, 10.141], [9.759, 2.536, 11.796], [10.016, 9.482, 6.743], [9.395, 3.806, 5.679], [9.793, 2.58, 10.154], [1.143, 5.1, 13.383], [2.759, 7.578, 13.612], [0.58, 0.2, 6.56], [9.517, 4.102, 12.242], [1.262, 1.297, 7.563], [8.175, 3.65, 7.992], [7.003, 2.709, 5.752], [7.458, 3.413, 10.508], [2.759, 3.751, 10.828], [0.353, 3.848, 6.403], [1.536, 0.612, 8.992], [5.041, 6.431, 7.47], [4.167, 8.945, 11.805], [3.737, 4.37, 6.633], [8.662, 7.651, 11.717], [5.783, 1.675, 6.062], [3.136, 2.977, 6.068], [6.352, 4.376, 12.792], [4.432, 2.27, 5.335], [8.033, 9.003, 12.367], [7.929, 3.869, 6.405], [2.456, 5.298, 10.375], [2.305, 10.348, 10.125], [6.676, 9.743, 8.019], [6.801, 7.912, 6.277], [5.627, 1.62, 7.696], [6.175, 0.134, 5.62], [5.207, 6.843, 12.871], [0.434, 5.36, 7.02], [0.163, 8.031, 6.326], [10.479, 8.659, 9.498], [1.076, 9.335, 10.543], [5.097, 2.714, 11.103], [9.649, 3.289, 16.999], [0.928, 6.899, 7.233], [2.892, 5.455, 8.81], [7.207, 5.324, 6.295], [4.819, 9.24, 10.331], [0.066, 5.358, 12.176], [0.859, 5.42, 10.749], [9.785, 6.751, 12.462], [9.906, 2.425, 18.957], [1.127, -0.027, 22.465], [9.871, 8.078, 24.475], [8.426, 8.645, 19.287], [6.645, 7.587, 18.822], [2.874, 1.39, 22.949], [8.74, 1.34, 12.292], [9.881, 0.777, 20.703], [6.376, 0.02, 24.42], [3.364, 9.143, 15.663], [9.872, 6.638, 22.952], [6.192, 9.749, 14.206], [4.678, 1.594, 18.989], [8.122, 5.135, 20.406], [4.623, 7.753, 22.662], [8.391, 6.253, 18.503], [1.256, 10.424, 20.339], [6.093, 9.236, 19.952], [4.624, 9.226, 24.05], [8.135, 5.225, 22.466], [2.874, 0.021, 24.421], [8.12, 7.751, 22.664], [6.391, 5.956, 14.136], [3.127, 9.398, 19.732], [9.861, 5.786, 16.539], [6.37, 8.079, 24.478], [4.623, 2.504, 22.658], [6.375, 5.269, 24.421], [4.624, 3.976, 24.049], [1.081, 5.042, 20.398], [0.24, 7.942, 14.782], [9.876, 5.27, 24.425], [2.874, 5.271, 24.423], [2.874, 8.081, 24.476], [8.135, -0.027, 22.466], [1.126, 5.223, 22.466], [9.876, 0.019, 24.423], [9.988, 7.601, 18.298], [9.96, 3.666, 20.501], [8.124, 2.502, 22.663], [5.155, 6.804, 15.526], [2.528, 6.603, 20.728], [2.658, 3.796, 20.586], [1.123, 7.751, 22.665], [6.55, 3.822, 20.607], [2.518, 7.615, 19.05], [2.872, 6.641, 22.95], [6.371, 6.64, 22.952], [1.124, 9.226, 24.051], [6.685, 6.611, 20.552], [8.147, 1.214, 18.913], [4.285, 7.005, 18.219], [4.628, -0.023, 22.465], [9.876, 2.829, 24.473], [8.124, 9.225, 24.051], [6.372, 2.83, 24.474], [1.126, 2.502, 22.661], [1.126, 3.975, 24.05], [8.017, 10.29, 20.331], [2.876, 2.829, 24.475], [1.026, 6.147, 18.611], [2.862, 2.666, 19.105], [6.373, 1.392, 22.95], [9.861, 6.304, 20.818], [5.02, 1.12, 15.871], [8.127, 3.975, 24.05], [4.637, 0.062, 20.369], [6.443, 1.104, 20.828], [6.531, 2.512, 19.231], [9.875, 1.388, 22.949], [4.625, 5.226, 22.464], [4.94, 4.279, 15.282], [6.044, 2.733, 15.431], [7.113, 1.713, 14.279], [3.738, 4.077, 17.812], [2.015, 7.746, 15.389], [0.996, 4.657, 16.794], [1.714, 3.253, 13.74], [6.029, 9.029, 17.197], [6.343, 5.519, 17.579], [0.656, 2.128, 12.53], [6.695, 2.829, 17.134], [8.184, 3.8, 18.798], [9.061, 8.394, 16.756], [8.285, 4.698, 17.038], [5.15, 9.723, 15.757], [8.988, 9.843, 14.665], [7.839, 0.071, 13.434], [5.606, 7.903, 9.935], [2.881, 1.161, 20.835], [1.435, 8.142, 17.195], [4.561, 5.573, 16.908], [0.651, 8.7, 19.593], [1.129, 3.711, 18.531], [1.645, 3.184, 15.659], [7.501, 4.445, 15.324], [1.191, 1.278, 18.856], [9.257, 8.179, 10.362], [2.478, 5.964, 16.069]]}, "run_times": ["melt and quench of 2 cells with the learned potential PET-MAD, 64 runs (171 atoms): 2,475 to 5,397 s each on 4 vCPUs (AMD EPYC, Intel Xeon).", "r²SCAN relaxation, 128 runs (171 atoms): 139 to 2,448 s each on 16 vCPUs (AMD EPYC, Intel Xeon).", "HSE06 single point, 4 runs (171 atoms): 484 to 1,053 s each on 16 vCPUs (AMD EPYC, Intel Xeon)."]}